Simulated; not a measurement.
{"formula": "In3SnO6", "space_group": "R-3", "property": "lattice thermal conductivity", "of": {"temperature_K": 600}, "method": {"name": "the phonons' Boltzmann equation with three-phonon, four-phonon and isotope scattering but none by electrons, and wave-like tunnelling between branches, on forces from r²SCAN", "program": "The DFT code, phono3py 4.13 and FourPhonon 1.3, with our own scripts for the force constants", "known_error": "In our test on six metals, against the lattice's part in published calculations that have the electrons' scattering, three came within 15% and three were about 2 to 4 times too high, and four carbides and nitrides that we checked for their high values were 4 to 9 times too high."}, "notes": ["The crystal is taken as perfectly ordered, and any mixing of its elements on one kind of site, as in a solid solution, would usually lower the conductivity, and greatly if their masses differ widely.", "The conductivity is a mean over directions, for the perfect lattice as it is at 0 K, whether or not that survives to this temperature.", "The force constants were fitted to the forces in 70 randomly displaced supercells, without the long-range forces of Born charges, which need a gap.", "In r²SCAN the crystal has no gap, or one of under 0.1 eV. Heat that electrons carry, which is most of a good metal's, is left out, and so is their scattering of phonons. In our test, InAs, InSb and black phosphorus, whose calculated gaps are under 0.1 eV, came within 13% of their measured conductivities. Cu, TiC and θ-TaN came within 15% of the lattice's part in published calculations that have that scattering, but W was 4 times as high. Al was about 2 to 3.5 times as high as published even without it. TiN, HfN, TaC and NbC, which were checked for their high values, were 4 to 9 times as high as published lattice parts.", "The strongest bonds set the cubic forces' share, which says little of a loosely held atom.", "The carriers' medians are weighted by the heat that each mode carries, and that of the free path needn't be the product of the other two. These medians follow whichever modes still carry the heat, so more scattering can raise them.", "Branches are counted from the lowest at each wavevector.", "The phonons' mesh has 375 wavevectors, and a listed mode's share of the heat is that of all its equivalent wavevectors together. The modes nearest Γ also stand for the longer waves that the mesh misses, so their shares, and those of the lowest frequencies, depend on the mesh.", "Tunnelling between branches is in the conductivity, and is left out of the shares of the heat and of the medians.", "An element's sites are numbered in the order in which the structure lists them.", "The heat capacity and the diffusivity too are the vibrations' alone.", "The supercells' electrons are smeared by 0.2 eV, which weakens any anomaly that comes from the Fermi surface.", "Wavevectors q are in the reciprocal axes of the conventional cell.", "The values leave out spin–orbit coupling."], "caution": "Some of these results are doubtful; see the notes after them.", "structure": {"cell": {"a": 9.21, "c": 11.027}, "sites": [["In", "18f", 0.0396, 0.2645, 0.2116], ["Sn", "3a", 0, 0, 0], ["Sn", "3b", 0, 0, 0.5], ["O", "18f", 0.0256, 0.1854, 0.8778], ["O", "18f", 0.0274, 0.2102, 0.404]], "relaxed_in": "r²SCAN", "starting_structure": "a calculated one from the Alexandria database"}, "values": {"conductivity_W_per_m_K": 2.3, "conductivity_by_axis_W_per_m_K": {"a": 2.5, "b": 2.5, "c": 2.0}, "isotopically_pure_conductivity_W_per_m_K": 2.3, "conductivity_in_100_nm_grains_W_per_m_K": 1.9, "conductivity_by_axis_within_one_100_nm_grain_W_per_m_K": {"a": 2.0, "b": 2.0, "c": 1.6}, "frequency_below_which_heat_is_carried_in_100_nm_grains_cm-1": {"50%": 57, "90%": 151}, "percent_of_heat_by_the_lowest_three_branches_in_100_nm_grains": 73, "lattice_thermal_diffusivity_mm2_per_s": 0.8, "isochoric_heat_capacity_MJ_per_m3_K": 2.92, "heat_carriers": {"median_free_path_nm": 23, "median_speed_km_per_s": 2.7, "median_lifetime_ps": 6.1, "percent_of_heat_capacity_that_carries_half_the_heat": 0.38}, "frequency_below_which_heat_is_carried_cm-1": {"50%": 48, "90%": 136}, "percent_of_heat_by_frequency_cm-1": {"0 to 20": 5, "20 to 40": 29, "40 to 60": 32, "60 to 80": 11, "80 to 100": 7, "100 to 120": 3, "120 to 140": 4, "140 to 160": 3, "160 to 180": 2, "over 180": 4}, "percent_of_heat_by_branch": {"1": 22, "2": 36, "3": 22, "4": 3, "5": 2, "6": 1, "7 to 60": 15}, "modes_that_carry_the_most_heat": [{"branch": 2, "at": "q = (1/5, 0, 0)", "equivalent_wavevectors": 6, "frequency_cm-1": 26, "speed_km_per_s": 3.1, "lifetime_ps": 41, "percent_of_heat": 11.0}, {"branch": 3, "at": "q = (1/5, 0, 0)", "equivalent_wavevectors": 6, "frequency_cm-1": 47, "speed_km_per_s": 5.5, "lifetime_ps": 9.4, "percent_of_heat": 7.9}, {"branch": 3, "at": "q = (0, 1/5, 1/5)", "equivalent_wavevectors": 6, "frequency_cm-1": 59, "speed_km_per_s": 5.5, "lifetime_ps": 6.2, "percent_of_heat": 4.2}, {"branch": 2, "at": "q = (1/5, 0, 1/5)", "equivalent_wavevectors": 6, "frequency_cm-1": 31, "speed_km_per_s": 3.1, "lifetime_ps": 16, "percent_of_heat": 3.2}, {"branch": 3, "at": "q = (1/5, 0, 1/5)", "equivalent_wavevectors": 6, "frequency_cm-1": 57, "speed_km_per_s": 5.3, "lifetime_ps": 4.5, "percent_of_heat": 2.8}, {"branch": 1, "at": "q = (1/5, 0, 1/5)", "equivalent_wavevectors": 6, "frequency_cm-1": 28, "speed_km_per_s": 2.6, "lifetime_ps": 17, "percent_of_heat": 2.7}, {"branch": 1, "at": "q = (1/5, 0, 0)", "equivalent_wavevectors": 6, "frequency_cm-1": 21, "speed_km_per_s": 2.6, "lifetime_ps": 14, "percent_of_heat": 2.6}, {"branch": 1, "at": "q = (0, 0, 1/5)", "equivalent_wavevectors": 2, "frequency_cm-1": 17, "speed_km_per_s": 2.8, "lifetime_ps": 51, "percent_of_heat": 2.6}], "heat_capacity_weighted_anharmonic_linewidth_percent_of_frequency": 7.5, "cubic_forces_at_classical_thermal_displacements_percent_of_harmonic": 28, "four_phonon_percent_of_heat_carrying_phonons_scattering": 11, "tunnelling_percent_of_conductivity": 24}, "ground_state": {"method": "r²SCAN", "program": "dft", "energy_above_hull_meV_per_atom": 107, "magnetic_order": "none"}, "notes_on_the_results": {"notes": ["The conductivity would be 9% higher without four-phonon scattering, and unchanged in the relaxation-time approximation.", "Our own correction for the longest sound waves, which phono3py's mesh samples poorly, gives 14% of the conductivity.", "The grains' walls are taken to scatter every phonon. The conductivity in grains includes 0.55 W/(m K) of tunnelling, which was calculated again with the walls' scattering added to the modes' widths. The values by axis within one grain include tunnelling.", "Tunnelling isn't calculated again for the mean values without four-phonon scattering and with one isotope of each element, but is held at 0.55 W/(m K).", "By the fitted force constants, the lowest optical mode at Γ is 89 cm⁻¹, with 67% of its kinetic energy on In, 22% on Sn (18% on Sn1) and 11% on O; and the lowest mode of the waves that double the cell, at q = (1/2, 0, 1/2), is 61 cm⁻¹, with 66% of its kinetic energy on In, 22% on Sn (22% on Sn2) and 12% on O. A mode can be low because its atoms are heavy, so these shares needn't show which atom is held most loosely.", "At 600 K its phonons are strongly damped. Heat then also shifts their frequencies, which is left out, and can change the value by a third or more.", "A separate calculation of its harmonic spectrum, by frozen waves, found no imaginary mode at its own wavevectors."]}, "run_times": {"this_property": ["Drawing of randomly displaced supercells: 2 s on 4 vCPUs (Intel Xeon).", "r²SCAN single point, 74 runs: from 26 s (60 atoms, 3×3×3 k-mesh) to 1.8 min (100 atoms, 36 k-points) on 16 vCPUs, summing to 60 min.", "phono3py and FourPhonon, phonon Boltzmann transport with three-phonon scattering and randomly sampled four-phonon processes, after a fit of force constants to given forces (20 atoms, 375 three-phonon q-points): 4.1 min on 16 vCPUs (AMD EPYC).", "Together these used 17 vCPU-hours."]}}